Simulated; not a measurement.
{"formula": "TeSO4", "space_group": "Cc", "property": "infrared spectrum", "method": {"name": "r²SCAN, from the harmonic vibrations at Γ and the Born charges", "program": "dft", "known_error": "In our tests of r²SCAN on 200 measured infrared and Raman lines of 41 crystals, half of the frequencies were within 1.6% and nine in ten within 7%, soft ones worst, but no intensity was compared with a measurement."}, "notes": ["By symmetry, the optical modes are 16A′ + 17A″, seen in both Raman and infrared spectra.", "Only a few kinds of bond are examined in naming a mode's motion, so it may also stretch others.", "The lines are at their harmonic, transverse frequencies. Stability away from Γ wasn't calculated. Intensities are areas, averaged over directions and for a mole of the formula as it's written. A relative one has the largest as 100. Brackets give the direction of the field that is absorbed. Only the main shares of the kinetic energy are given.", "The values leave out spin–orbit coupling.", "The remaining notes are on the crystal's structure and ground state.", "The gap in r²SCAN is typically 20 to 30% too narrow, by our tests.", "With spin–orbit coupling a gap in r²SCAN is usually too narrow, so it needn't be nearer the real one than the gap without."], "caution": "Some of these results are doubtful; see the notes after them.", "structure": {"cell": {"a": 7.761, "b": 12.311, "c": 4.414, "beta": 120.8}, "sites": [["Te", "4a", 0, 0.1126, 0], ["S", "4a", 0.0228, 0.3736, 0.2621], ["O", "4a", -0.0015, 0.2534, 0.3208], ["O", "4a", 0.2083, 0.368, 0.1815], ["O", "4a", 0.3569, 0.0963, 0.401], ["O", "4a", 0.4788, 0.451, 0.8715]], "relaxed_in": "r²SCAN", "starting_structure": "a calculated one from the Alexandria database"}, "values": {"infrared_active_lines": 33, "strongest_line_cm-1": 596, "its_intensity_km_per_mol": 1109, "total_intensity_km_per_mol": 6771, "highest_polar_longitudinal_frequency_cm-1": 1086, "lines": [{"frequency_cm-1": 78, "symmetry": "A′ (⊥ b)", "relative_intensity": 8, "raman_active": true, "kinetic_energy": "O 70%, S 20%", "motion": "turns SO₃ groups"}, {"frequency_cm-1": 84, "symmetry": "A″ (∥ b)", "relative_intensity": 0, "raman_active": true, "kinetic_energy": "Te 49%, O 41%"}, {"frequency_cm-1": 105, "symmetry": "A″ (∥ b)", "relative_intensity": 0, "raman_active": true, "kinetic_energy": "O 61%, S 36%", "motion": "shifts SO₃ groups"}, {"frequency_cm-1": 109, "symmetry": "A″ (∥ b)", "relative_intensity": 4, "raman_active": true, "kinetic_energy": "O 79%", "motion": "turns SO₃ groups"}, {"frequency_cm-1": 122, "symmetry": "A′ (⊥ b)", "relative_intensity": 1, "raman_active": true, "kinetic_energy": "O 69%, S 20%", "motion": "shifts SO₃ groups"}, {"frequency_cm-1": 132, "symmetry": "A″ (∥ b)", "relative_intensity": 4, "raman_active": true, "kinetic_energy": "O 59%, S 26%", "motion": "shifts SO₃ groups"}, {"frequency_cm-1": 135, "symmetry": "A′ (⊥ b)", "relative_intensity": 2, "raman_active": true, "kinetic_energy": "O 62%, Te 24%"}, {"frequency_cm-1": 163, "symmetry": "A″ (∥ b)", "relative_intensity": 0, "raman_active": true, "kinetic_energy": "Te 70%, O 28%"}, {"frequency_cm-1": 173, "symmetry": "A′ (⊥ b)", "relative_intensity": 2, "raman_active": true, "kinetic_energy": "O 46%, Te 44%"}, {"frequency_cm-1": 181, "symmetry": "A″ (∥ b)", "relative_intensity": 22, "raman_active": true, "kinetic_energy": "O 63%, Te 20%, S 17%"}, {"frequency_cm-1": 199, "symmetry": "A′ (⊥ b)", "relative_intensity": 4, "raman_active": true, "kinetic_energy": "O 51%, Te 33%, S 16%"}, {"frequency_cm-1": 222, "symmetry": "A″ (∥ b)", "relative_intensity": 2, "raman_active": true, "kinetic_energy": "O 49%, Te 49%"}, {"frequency_cm-1": 226, "symmetry": "A′ (⊥ b)", "relative_intensity": 59, "raman_active": true, "kinetic_energy": "O 73%, Te 17%"}, {"frequency_cm-1": 249, "symmetry": "A″ (∥ b)", "relative_intensity": 16, "raman_active": true, "kinetic_energy": "O 86%"}, {"frequency_cm-1": 285, "symmetry": "A′ (⊥ b)", "relative_intensity": 38, "raman_active": true, "kinetic_energy": "O 70%, Te 20%"}, {"frequency_cm-1": 303, "symmetry": "A″ (∥ b)", "relative_intensity": 0, "raman_active": true, "kinetic_energy": "O 88%"}, {"frequency_cm-1": 314, "symmetry": "A′ (⊥ b)", "relative_intensity": 3, "raman_active": true, "kinetic_energy": "O 94%"}, {"frequency_cm-1": 405, "symmetry": "A′ (⊥ b)", "relative_intensity": 0, "raman_active": true, "kinetic_energy": "O 89%", "motion": "bends SO₃ groups"}, {"frequency_cm-1": 429, "symmetry": "A′ (⊥ b)", "relative_intensity": 7, "raman_active": true, "kinetic_energy": "O 83%"}, {"frequency_cm-1": 434, "symmetry": "A″ (∥ b)", "relative_intensity": 16, "raman_active": true, "kinetic_energy": "O 88%", "motion": "bends SO₃ groups"}, {"frequency_cm-1": 456, "symmetry": "A″ (∥ b)", "relative_intensity": 39, "raman_active": true, "kinetic_energy": "O 96%", "motion": "stretches Te–O"}, {"frequency_cm-1": 498, "symmetry": "A′ (⊥ b)", "relative_intensity": 0, "raman_active": true, "kinetic_energy": "O 76%, S 21%", "motion": "bends SO₃ groups"}, {"frequency_cm-1": 505, "symmetry": "A″ (∥ b)", "relative_intensity": 10, "raman_active": true, "kinetic_energy": "O 72%, S 26%", "motion": "bends SO₃ groups"}, {"frequency_cm-1": 596, "symmetry": "A′ (⊥ b)", "relative_intensity": 100, "raman_active": true, "kinetic_energy": "O 58%, S 38%", "motion": "stretches S–O antisymmetrically"}, {"frequency_cm-1": 599, "symmetry": "A″ (∥ b)", "relative_intensity": 0, "raman_active": true, "kinetic_energy": "O 58%, S 40%", "motion": "stretches S–O antisymmetrically"}, {"frequency_cm-1": 612, "symmetry": "A′ (⊥ b)", "relative_intensity": 83, "raman_active": true, "kinetic_energy": "O 88%", "motion": "stretches Te–O"}, {"frequency_cm-1": 629, "symmetry": "A″ (∥ b)", "relative_intensity": 8, "raman_active": true, "kinetic_energy": "O 77%, S 22%", "motion": "bends SO₃ groups"}, {"frequency_cm-1": 644, "symmetry": "A′ (⊥ b)", "relative_intensity": 15, "raman_active": true, "kinetic_energy": "O 83%, S 15%", "motion": "stretches Te–O"}, {"frequency_cm-1": 739, "symmetry": "A″ (∥ b)", "relative_intensity": 36, "raman_active": true, "kinetic_energy": "O 90%", "motion": "stretches Te–O"}, {"frequency_cm-1": 934, "symmetry": "A′ (⊥ b)", "relative_intensity": 6, "raman_active": true, "kinetic_energy": "O 63%, S 37%", "motion": "stretches S–O"}, {"frequency_cm-1": 936, "symmetry": "A″ (∥ b)", "relative_intensity": 53, "raman_active": true, "kinetic_energy": "O 69%, S 31%", "motion": "stretches S–O"}, {"frequency_cm-1": 1024, "symmetry": "A′ (⊥ b)", "relative_intensity": 60, "raman_active": true, "kinetic_energy": "O 69%, S 31%", "motion": "stretches S–O"}, {"frequency_cm-1": 1028, "symmetry": "A″ (∥ b)", "relative_intensity": 11, "raman_active": true, "kinetic_energy": "O 68%, S 32%", "motion": "stretches S–O"}]}, "ground_state": {"method": "r²SCAN", "program": "dft", "energy_above_hull_meV_per_atom": 90, "magnetic_order": "none"}, "notes_on_the_results": {"notes": ["The second strongest line, at 612 cm⁻¹, is 83% as strong as the strongest, so a small error could make them change places.", "The Born charges, as means over directions and each element's atoms, are 5.27 for Te, 2.94 for S and −2.05 for O. A line's dipole needn't follow from the mean Born charges, since their principal values run from 3.88 to 6.14 for Te, from 1.02 to 4.13 for S and from −4.65 to −0.53 for O."]}, "run_times": {"this_property": ["r²SCAN DFPT Γ-point phonons, permittivity and Born charges with their ground state (12 atoms, 54 k-points, further k-points of its own for the field's response): 22 s on 16 vCPUs (AMD EPYC)."]}}